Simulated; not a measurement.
{"formula": "GeOSe", "space_group": "P2_1/c", "property": "Bader charges", "method": {"name": "r²SCAN+rVV10, with Bader's analysis of the density", "program": "our DFT code", "known_error": "In our tests on over 100 crystals, our DFT code's and VASP's mean charges of an element differed by 0.01 e in the median, and by about 0.3 e at most, in perchlorates, where our DFT code's match a calculation with all the electrons."}, "notes": ["A Bader charge is not an oxidation state: in a salt it's usually smaller, and in an alloy it also counts how the atoms share the space.", "Our own script averages the atoms' charges, and gives any maximum of the density on a bond between two like atoms of a non-metal or metalloid to those atoms.", "The remaining notes are on the crystal's structure and ground state.", "The gap in r²SCAN+rVV10 is typically 20 to 30% too narrow, by our tests."], "caution": "The crystal's structure or ground state is in some doubt; see the notes after the results.", "structure": {"cell": {"a": 7.52, "b": 4.986, "c": 7.128, "beta": 102.85}, "sites": [["Ge", "4e", 0.139, 0.1841, 0.2831], ["O", "4e", 0.0664, 0.6471, 0.7185], ["Se", "4e", 0.3357, 0.1806, 0.5893]], "relaxed_in": "r²SCAN+rVV10", "starting_structure": "a calculated one from the Alexandria database"}, "values": {"mean_charges_e": {"Ge": 1.8, "O": -1.26, "Se": -0.54}, "mean_basin_volumes_Å3": {"Ge": 11.7, "O": 17.3, "Se": 36.2}}, "ground_state": {"method": "r²SCAN+rVV10", "program": "our DFT code", "energy_above_hull_meV_per_atom": 104, "magnetic_order": "none"}, "notes_on_the_results": {"notes": ["The remaining notes are on the crystal's structure and ground state.", "The crystal's relaxation moved far from the starting structure."]}, "run_times": {"this_property": ["Our DFT code, r²SCAN+rVV10 single point with Bader charges (12 atoms, 150 k-points): 12 s on 16 vCPUs (AMD EPYC)."]}}